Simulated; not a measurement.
{"material": "amorphous SiO₂/largely crystalline HfO₂ with an oxide layer of Nb, at 3.6×10¹⁴ cations/cm²", "family": "thinner and thicker dipole layers between amorphous silica and largely crystalline hafnia", "design": {"dopant": "Nb", "codopant": null, "share": 50, "cations": 4}, "added_cations_1e14_per_cm2": {"Nb": 3.63}, "method": "Learned potentials made this structure. NEP89 quenched the two films, and PET-MAD relaxed them, and then, with every mass set to 25 u, melted the middle of the stack at 5000 K, held it at 3200 K for 4.5 ps, cooled it to 1400 K in 9 ps and then to 100 K, and relaxed it. r²SCAN at 500 eV (PAW, Γ point, dipole correction) then relaxed it for up to 12 steps, towards 0.12 eV/Å. Atoms tagged 0 stayed where the potentials put them, and those tagged 2 moved as one body. The undoped stacks' and crystalline oxides' values were calculated beforehand in the DFT code, with the same PAW files. A threshold shift is the vacuum step of a blank, which is the same stack with a layer of HfO₂, less this stack's. The blank's layer has as many cations as this one. What HSE06 adds to the blank is taken from a blank with eight. No cell was tested for whether bonds still join the silica to the hafnia.", "check_against_measurements": "At this dose the method failed its check. With La, Al and Y, mean shifts from the blank were 0.165 V off, where predicting no shift gives 0.166, though the three came out in the measured order. From the stack with no layer, which wasn't the check's zero, they were 0.05 V off. The measured values were interpolated or scaled from other doses, and the other elements and quantities are unchecked at this one. No measured shift was compared for Nb.", "limits": "There is no silicon channel, gate metal or fixed charge, and the layer was put at the interface by hand. The potentials have no explicit long-range electrostatics. PET-MAD's energies favour large dipoles more than r²SCAN's do, so it probably exaggerates differences between layers. The slab's free faces can set its gap. The melt's height is fixed by an assumed volume for each oxide, which the added thickness mostly repeats.", "note": "This is one small glass. Its step scatters from glass to glass by 0.6 to 1.2 V, depending on the layer, so only the mean of many is a prediction. A state's shares are as the DFT code divides it among the atoms, and another division would give other shares.", "zero_of_the_shifts": "The blank only adds HfO₂ to HfO₂, which should shift nothing, yet its vacuum step lies 0.21 ± 0.05 V from that of the stack with no layer, for an unknown cause. So the zero of these shifts is unsure by about that much, and those from the blank were mostly more negative than the measured ones.", "threshold_shift_of_all_cells_V": {"mean": -0.245, "standard_error": 0.067, "cells": 128, "mean_from_the_stack_with_no_layer": -0.032}, "r2SCAN": {"vacuum_step_hafnia_less_silica_eV": -0.576, "slab_gap_eV": 3.238, "highest_filled_state_shares": {"O": 0.96, "Si": 0.0, "Hf": 0.04, "Nb": 0.0}, "lowest_empty_state_shares": {"O": 0.3, "Si": 0.0, "Hf": 0.06, "Nb": 0.64}, "threshold_shift_V": -0.871, "largest_force_left_eV_per_angstrom": 0.111, "dopants": {"Nb": {"effective_coordination_number": 5.39, "oxygen_bond_angstrom": 1.971, "share_of_its_oxygens_on_Si": 0.06, "share_of_its_oxygens_on_Hf": 0.94}}, "Si_O_Si_bridges": 47, "oxygens_on_one_Si": 2, "O_O_bonds": 0}, "structure_from_the_learned_potentials": {"cell_angstrom": [10.5, 10.5, 28.0], "elements": "O Si O O O O Si O O O Si O O Si O O Si Si Si O O Si O O O Si Si O Si O O O Si O O Si Si O O Si O Si O Si O O O O Si Si O O Si O O Si O O Si O O O O O O O Si O O O Si O O O Hf O O O O O Hf O O Hf O O Hf O O O Hf O O O Hf O O O Hf O Hf O O O O O O O O O O O Hf O O Hf Hf Hf O O Hf O O Hf Hf Hf Hf Hf Hf Hf O O O Hf Hf Hf O O O O O O Hf O O O O Nb O O O O O Nb Nb O Nb O", "tags": "01001000101100110111010010110011010010011000100000010010000101110110111111221222111211221221211221211122211212222211212222212122211111112111121211111111111111", "positions_angstrom": [[7.891, 5.193, 6.322], [9.329, 1.804, 10.384], [6.822, 0.282, 8.051], [1.609, 0.13, 8.002], [1.887, 1.629, 10.281], [0.536, 1.276, 5.88], [8.693, 3.921, 6.986], [8.406, 7.182, 8.023], [3.481, 9.184, 11.94], [0.491, 7.145, 7.915], [8.786, 4.701, 10.086], [7.806, 1.706, 9.87], [2.058, 3.404, 5.372], [9.74, 7.282, 8.961], [9.664, 6.099, 10.105], [7.06, 8.901, 9.893], [4.563, 2.6, 8.26], [2.404, 8.123, 11.364], [2.126, 5.165, 11.522], [7.3, 5.038, 10.631], [5.439, 8.671, 7.755], [9.945, 9.372, 11.176], [3.94, 5.146, 5.233], [1.858, 6.798, 5.642], [2.358, 5.32, 9.891], [4.308, 0.776, 5.931], [5.968, 5.832, 11.197], [0.907, 8.784, 11.656], [6.03, 9.64, 8.905], [7.02, 7.79, 5.849], [6.037, 9.855, 12.137], [4.004, 1.249, 11.862], [7.302, 1.797, 8.317], [9.826, 8.74, 9.676], [4.41, 7.724, 5.487], [0.564, 7.515, 6.319], [7.06, 8.729, 11.506], [9.622, 7.086, 5.691], [4.414, 2.258, 5.183], [3.172, 2.357, 10.994], [9.807, 0.525, 11.3], [1.221, 1.483, 8.804], [6.127, 2.892, 8.358], [3.434, 6.524, 5.969], [5.377, 5.039, 12.472], [3.928, 3.719, 7.306], [5.436, 10.142, 5.574], [4.317, 1.161, 7.523], [8.194, 6.815, 6.442], [3.628, 3.622, 5.717], [8.135, 2.38, 7.033], [2.601, 6.652, 12.088], [0.884, 2.815, 6.301], [3.536, 6.479, 7.579], [10.136, 1.545, 9.015], [1.424, 10.497, 6.38], [8.848, 4.271, 8.546], [2.868, 0.084, 5.644], [5.616, 8.594, 6.138], [9.445, 3.386, 10.884], [0.703, 9.109, 6.061], [6.468, 7.266, 11.81], [2.797, 3.687, 11.86], [4.848, 10.238, 9.86], [10.112, 3.799, 6.212], [4.063, 2.808, 9.751], [3.427, 6.416, 9.228], [1.507, 2.741, 7.817], [4.882, 6.097, 9.97], [8.61, 8.878, 12.009], [4.59, 10.271, 11.474], [2.811, 7.842, 9.797], [1.481, 6.094, 17.233], [6.656, 5.726, 15.394], [10.1, 0.618, 21.288], [8.353, 10.002, 21.001], [1.317, 3.612, 17.092], [6.601, 9.68, 22.813], [8.351, 7.278, 20.809], [8.348, 2.028, 20.801], [8.078, 7.425, 15.354], [4.826, 6.13, 17.285], [10.0, 3.384, 18.813], [4.85, 8.532, 22.39], [4.582, 8.918, 17.168], [6.39, 2.858, 14.567], [1.349, 8.534, 22.394], [1.349, 4.755, 21.003], [4.688, 0.787, 17.263], [4.849, 10.003, 20.998], [8.349, 3.279, 22.387], [5.119, 3.68, 17.064], [8.35, 4.753, 21.001], [9.082, 3.378, 13.856], [1.404, 7.446, 18.684], [3.101, 1.987, 22.757], [3.104, 7.238, 22.766], [3.574, 4.668, 15.205], [6.6, 5.867, 21.292], [3.06, 8.71, 19.125], [8.116, 2.401, 15.387], [1.502, 0.767, 17.194], [4.848, 4.755, 21.002], [6.596, 7.239, 22.761], [6.599, 1.987, 22.755], [3.032, 0.826, 19.197], [3.186, 3.293, 18.696], [4.846, 7.279, 20.806], [6.479, 8.685, 18.755], [4.848, 2.029, 20.801], [10.096, 1.986, 22.76], [1.349, 10.004, 21.0], [3.099, 0.618, 21.286], [1.346, 7.281, 20.811], [6.625, 6.208, 19.155], [8.317, 2.113, 18.652], [8.351, 8.531, 22.392], [3.162, 4.763, 17.182], [3.098, 9.68, 22.814], [1.346, 2.031, 20.804], [4.848, 3.279, 22.387], [10.101, 9.678, 22.817], [10.097, 7.236, 22.769], [10.284, 4.889, 17.432], [10.099, 5.869, 21.295], [1.298, 2.236, 18.619], [1.348, 3.282, 22.389], [6.602, 0.616, 21.286], [3.098, 5.87, 21.294], [8.408, 7.818, 18.807], [10.069, 0.884, 19.004], [8.351, 9.696, 17.763], [6.581, 0.848, 19.183], [5.357, 4.53, 14.408], [4.764, 7.468, 18.724], [6.597, 5.024, 17.485], [6.599, 4.428, 22.815], [3.112, 6.128, 19.173], [9.673, 8.646, 15.797], [10.114, 6.152, 19.106], [8.358, 6.554, 17.17], [10.099, 4.427, 22.817], [5.002, 2.32, 18.619], [3.098, 4.428, 22.817], [6.774, 3.455, 18.909], [6.845, 8.97, 15.754], [7.202, 1.329, 16.892], [9.868, 5.036, 13.67], [0.682, 5.05, 12.277], [10.382, 5.287, 15.36], [9.569, 0.971, 16.047], [1.596, 8.893, 17.089], [10.246, 8.672, 18.734], [6.39, 10.035, 17.294], [10.218, 9.985, 17.036], [8.69, 6.485, 13.64], [3.055, 10.063, 17.738], [8.39, 3.758, 16.827]]}, "structure_after_r2SCAN": {"cell_angstrom": [10.5, 10.5, 28.0], "elements": "O Si O O O O Si O O O Si O O Si O O Si Si Si O O Si O O O Si Si O Si O O O Si O O Si Si O O Si O Si O Si O O O O Si Si O O Si O O Si O O Si O O O O O O O Si O O O Si O O O Hf O O O O O Hf O O Hf O O Hf O O O Hf O O O Hf O O O Hf O Hf O O O O O O O O O O O Hf O O Hf Hf Hf O O Hf O O Hf Hf Hf Hf Hf Hf Hf O O O Hf Hf Hf O O O O O O Hf O O O O Nb O O O O O Nb Nb O Nb O", "tags": "01001000101100110111010010110011010010011000100000010010000101110110111111221222111211221221211221211122211212222211212222212122211111112111121211111111111111", "positions_angstrom": [[7.891, 5.193, 6.322], [9.296, 1.791, 10.426], [6.822, 0.282, 8.051], [1.609, 0.13, 8.002], [1.9, 1.586, 10.279], [0.536, 1.276, 5.88], [8.693, 3.921, 6.986], [8.406, 7.182, 8.023], [3.478, 9.13, 11.926], [0.491, 7.145, 7.915], [8.744, 4.759, 10.051], [7.795, 1.71, 9.871], [2.058, 3.404, 5.372], [9.74, 7.282, 8.961], [9.68, 6.105, 10.091], [7.043, 8.876, 9.902], [4.563, 2.6, 8.26], [2.383, 8.078, 11.365], [2.245, 5.097, 11.457], [7.23, 5.094, 10.398], [5.439, 8.671, 7.755], [9.928, 9.323, 11.193], [3.94, 5.146, 5.233], [1.858, 6.798, 5.642], [2.442, 5.263, 9.834], [4.308, 0.776, 5.931], [5.95, 5.801, 11.111], [0.891, 8.743, 11.67], [6.03, 9.64, 8.905], [7.02, 7.79, 5.849], [6.039, 9.8, 12.15], [4.019, 1.194, 11.878], [7.302, 1.797, 8.317], [9.818, 8.739, 9.675], [4.41, 7.724, 5.487], [0.564, 7.515, 6.319], [7.037, 8.66, 11.513], [9.622, 7.086, 5.691], [4.414, 2.258, 5.183], [3.2, 2.284, 10.989], [9.744, 0.477, 11.305], [1.221, 1.483, 8.804], [6.127, 2.892, 8.358], [3.434, 6.524, 5.969], [5.377, 4.814, 12.23], [3.928, 3.719, 7.306], [5.436, 10.142, 5.574], [4.317, 1.161, 7.523], [8.194, 6.815, 6.442], [3.628, 3.622, 5.717], [8.135, 2.38, 7.033], [2.616, 6.596, 12.052], [0.884, 2.815, 6.301], [3.536, 6.479, 7.579], [10.144, 1.604, 9.071], [1.424, 10.497, 6.38], [8.848, 4.271, 8.546], [2.868, 0.084, 5.644], [5.616, 8.594, 6.138], [9.342, 3.427, 10.928], [0.703, 9.109, 6.061], [6.436, 7.199, 11.826], [2.899, 3.629, 11.828], [4.846, 10.214, 9.869], [10.112, 3.799, 6.212], [4.084, 2.738, 9.75], [3.425, 6.435, 9.206], [1.507, 2.741, 7.817], [4.885, 6.196, 9.916], [8.597, 8.782, 12.013], [4.597, 10.214, 11.486], [2.738, 7.823, 9.782], [1.488, 5.336, 16.56], [6.764, 4.923, 14.854], [10.146, -0.131, 20.63], [8.398, 9.253, 20.343], [1.3, 2.868, 16.433], [6.646, 8.931, 22.154], [8.397, 6.529, 20.151], [8.393, 1.28, 20.143], [8.219, 6.532, 14.737], [4.883, 5.331, 16.661], [10.032, 2.629, 18.201], [4.895, 7.783, 21.732], [4.644, 8.125, 16.513], [6.555, 2.174, 13.795], [1.394, 7.785, 21.735], [1.394, 4.006, 20.345], [4.739, -0.004, 16.561], [4.895, 9.254, 20.34], [8.394, 2.53, 21.729], [5.229, 2.887, 16.315], [8.396, 4.004, 20.343], [9.443, 2.543, 13.439], [1.448, 6.7, 18.02], [3.146, 1.238, 22.099], [3.15, 6.489, 22.108], [3.548, 3.941, 14.62], [6.645, 5.118, 20.634], [3.114, 7.961, 18.47], [8.177, 1.605, 14.75], [1.559, 0.007, 16.542], [4.893, 4.006, 20.344], [6.642, 6.49, 22.102], [6.644, 1.238, 22.097], [3.103, 0.072, 18.522], [3.245, 2.519, 17.984], [4.891, 6.53, 20.148], [6.522, 7.943, 18.128], [4.893, 1.28, 20.143], [10.141, 1.237, 22.102], [1.394, 9.255, 20.342], [3.144, -0.131, 20.628], [1.392, 6.532, 20.153], [6.637, 5.46, 18.539], [8.36, 1.338, 17.999], [8.396, 7.782, 21.734], [3.162, 4.034, 16.564], [3.144, 8.931, 22.155], [1.391, 1.282, 20.145], [4.894, 2.53, 21.729], [10.147, 8.929, 22.158], [10.142, 6.487, 22.111], [10.282, 4.147, 16.834], [10.144, 5.12, 20.637], [1.327, 1.483, 17.951], [1.393, 2.533, 21.731], [6.647, -0.133, 20.627], [3.144, 5.121, 20.636], [8.451, 7.108, 18.187], [10.12, 0.132, 18.33], [8.411, 8.967, 17.143], [6.616, 0.088, 18.512], [5.389, 3.782, 13.961], [4.823, 6.701, 18.071], [6.666, 4.253, 16.9], [6.644, 3.679, 22.157], [3.141, 5.38, 18.499], [9.739, 7.855, 15.172], [10.182, 5.404, 18.472], [8.344, 5.801, 16.639], [10.144, 3.678, 22.159], [5.059, 1.535, 17.911], [3.143, 3.679, 22.159], [6.802, 2.677, 18.272], [6.965, 8.112, 15.15], [7.231, 0.546, 16.211], [9.827, 4.324, 13.126], [0.771, 4.877, 12.057], [9.981, 4.914, 14.853], [9.632, 0.16, 15.359], [1.672, 8.121, 16.419], [10.309, 7.926, 18.092], [6.452, 9.224, 16.617], [10.283, 9.215, 16.375], [8.532, 5.615, 12.87], [3.117, 9.299, 17.079], [8.443, 2.94, 16.222]]}, "run_times": ["melt and quench of 2 cells with the learned potential PET-MAD, 64 runs (158 atoms): 1,985 to 5,702 s each on 4 vCPUs (AMD EPYC, Intel Xeon).", "r²SCAN relaxation, 128 runs (158 atoms): 85 to 743 s each on 16 vCPUs (AMD EPYC, Intel Xeon).", "HSE06 single point, 4 runs (158 atoms): 402 to 542 s each on 16 vCPUs (AMD EPYC)."]}